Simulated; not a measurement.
{"formula": "Sr3PdGa3", "space_group": "C2/m", "property": "plasma frequency and Fermi velocity", "method": {"name": "r²SCAN", "program": "The DFT code and BoltzTraP2 26.3.1", "known_error": "In our tests on 28 metals, its plasma frequencies missed the measured ones by 13% in the median and were mostly too high, most of all in the magnets Fe and FeSn, at 1.7 and 2.6 times the measured."}, "notes": ["BoltzTraP2 interpolated the bands from 1101 irreducible k-points. The sums over the Fermi surface are at 300 K, without spin–orbit coupling. The plasma frequency is Drude's, unscreened. All electrons are taken to have one mean free path λ, which isn't calculated. Correlations that make electrons heavier are left out."], "values": {"plasma_frequency_eV": 2.51, "rms_fermi_velocity_1e5_m_per_s": 2.87, "resistivity_times_mean_free_path_1e-16_ohm_m2": 24.8, "lowest_plasma_frequency_eV": 1.47, "highest_plasma_frequency_eV": 3.45, "resistivity_times_mean_free_path_along_best_axis_1e-16_ohm_m2": 14.3, "resistivity_times_mean_free_path_along_worst_axis_1e-16_ohm_m2": 57.0}, "structure": {"cell": {"a": 11.619, "b": 4.582, "c": 15.374, "beta": 109.51}, "sites": [["Sr", "4i", 0.0172, 0, 0.3859], ["Sr", "4i", 0.1095, 0, 0.9238], ["Sr", "4i", 0.2438, 0, 0.2317], ["Pd", "4i", 0.2681, 0, 0.6077], ["Ga", "4i", 0.3206, 0, 0.4568], ["Ga", "4i", 0.4058, 0, 0.9225], ["Ga", "4i", 0.4525, 0, 0.7641]], "relaxed_in": "r²SCAN", "starting_structure": "a calculated one from the Alexandria database"}, "ground_state": {"method": "r²SCAN", "program": "dft", "energy_above_hull_meV_per_atom": 47, "magnetic_order": "none"}, "notes_on_the_results": {"notes": ["The plasma frequency is 3.45 eV along b, 2.20 at 4° from the normal to the ab plane and 1.47 at 4° from a, with a root mean square of 2.51. On their own k-mesh, these sums have 0.81 states per eV and atom at the Fermi level.", "The resistivity times λ is 14.3 × 10⁻¹⁶ Ω m² along b, 29.6 at 6° from the normal to the ab plane and 57.0 at 6° from a, with a harmonic mean of 24.8."]}, "run_times": {"this_property": ["r²SCAN single point with band energies, 7 runs (14 atoms, 120 k-points): from 19 s (bands at 64 k-points) to 73 s (bands at 1,101 k-points) on 16 vCPUs (AMD EPYC), summing to 5.1 min.", "BoltzTraP2, band interpolation and Boltzmann transport, 4 runs (14 atoms, 9 bands): from 2 s (64 irreducible k-points) to 8 s (1,101 irreducible k-points) on 4 vCPUs (AMD EPYC), summing to 17 s.", "Together these used 83 vCPU-minutes."]}}